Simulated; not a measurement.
{"material": "amorphous SiO₂/largely crystalline HfO₂ with an oxide layer of Nd", "family": "dipole layers between amorphous silica and largely crystalline hafnia", "design": {"dopant": "Nd", "codopant": null, "share": 50}, "added_cations_1e14_per_cm2": {"Nd": 7.26}, "method": "Learned potentials made this structure. NEP89 quenched the two films, and PET-MAD relaxed them, and then, with every mass set to 25 u, melted the middle of the stack at 5000 K, held it at 3200 K for 4.5 ps, cooled it to 1400 K in 9 ps and then to 100 K, and relaxed it. r²SCAN in our DFT code at 500 eV (PAW, Γ point, dipole correction) then relaxed it for up to 12 steps, towards 0.12 eV/Å. Atoms tagged 0 stayed where the potentials put them, and those tagged 2 moved as one body. The undoped stacks' and crystalline oxides' values were calculated beforehand in our DFT code, with the same PAW files. A threshold shift is the vacuum step of a blank, which is the same stack with a layer of HfO₂, less this stack's. The learned potential is poor for open 4f shells, so it melted La in place of Nd, and only the DFT relaxation tells the two apart. There Nd is trivalent, with its 4f electrons held in the core, so their levels are left out of the gap.", "check_against_measurements": "This method missed its check: for six elements, differences between mean shifts were 0.32 V off, where 0.25 was allowed and predicting no change gives 0.44. That supports a large change's direction, and not its size. The other quantities are unchecked. No measured shift was compared for Nd.", "limits": "There is no silicon channel, gate metal or fixed charge, and the layer was put at the interface by hand. The potentials have no explicit long-range electrostatics. PET-MAD's energies favour large dipoles more than r²SCAN's do, so it probably exaggerates differences between layers. The slab's free faces can set its gap. The melt's height is fixed by an assumed volume for each oxide, which the added thickness mostly repeats.", "note": "This is one small glass. Its step scatters from glass to glass by 0.6 to 1.2 V, depending on the layer, so only the mean of many is a prediction. A state's shares are as our DFT code divides it among the atoms, and another division would give other shares.", "caution": "Some of these results are doubtful; see the notes after them.", "zero_of_the_shifts": "The blank only adds HfO₂ to HfO₂, which should shift nothing, yet its vacuum step lies 0.26 ± 0.05 V from that of the stack with no layer, for an unknown cause. So the zero of these shifts is unsure by about that much, and those from the blank were mostly more negative than the measured ones.", "threshold_shift_of_all_cells_V": {"mean": -0.508, "standard_error": 0.069, "cells": 127, "mean_from_the_stack_with_no_layer": -0.242}, "r2SCAN": {"vacuum_step_hafnia_less_silica_eV": -1.897, "slab_gap_eV": 3.543, "highest_filled_state_shares": {"O": 0.94, "Si": 0.02, "Hf": 0.0, "Nd": 0.04}, "lowest_empty_state_shares": {"O": 0.4, "Si": 0.0, "Hf": 0.6, "Nd": 0.0}, "threshold_shift_V": 0.946, "largest_force_left_eV_per_angstrom": 0.647, "dopants": {"Nd": {"effective_coordination_number": 5.35, "oxygen_bond_angstrom": 2.398, "share_of_its_oxygens_on_Si": 0.52, "share_of_its_oxygens_on_Hf": 0.41}}, "Si_O_Si_bridges": 41, "oxygens_on_one_Si": 14, "O_O_bonds": 0}, "structure_from_the_learned_potentials": {"cell_angstrom": [10.5, 10.5, 29.0], "elements": "O O O O Si O O Si O O O Si O O Si O O Si O O O O O O O O O O Si O Si O Si O O Si O Si O O O O Si O Si O O Si O O Si Si Si O O Si O O O O O Si Si O Si Si O Si Si Si O O O O O O O O O O Hf Hf Hf Hf Hf O Hf O O Hf Hf O O O O O O O O Hf O O O Hf Hf O Hf O O Hf Hf O Hf O O Hf O O O O O O Hf O O Hf Hf Hf O O Hf Hf Hf O Hf O O O O O O O O O O O O O O Nd Nd Nd Nd O O O O O Nd Nd O Nd Nd O", "tags": "01000010101100001000110010110110011101110110101010101000111111100011011021212121222121112212122222112212122111122221211112211211211122221111122111111111111111111111", "positions_angstrom": [[1.927, 1.31, 7.498], [8.454, 7.23, 9.996], [3.949, 4.829, 5.726], [0.362, 1.265, 5.377], [1.901, 1.433, 5.865], [4.692, 8.739, 5.242], [8.844, 3.884, 11.073], [2.369, 4.428, 5.856], [2.235, 4.561, 13.956], [0.579, 6.617, 7.3], [3.364, 5.756, 10.332], [7.396, 4.404, 11.598], [9.398, 4.539, 7.078], [5.057, 4.369, 7.927], [8.849, 8.543, 5.922], [2.846, 0.21, 5.35], [10.243, 10.08, 14.304], [0.757, 1.27, 8.614], [10.086, 7.746, 5.201], [2.122, 8.178, 5.721], [4.068, 0.337, 18.11], [0.868, 4.09, 11.685], [7.41, 8.107, 5.289], [7.438, 3.297, 8.303], [5.315, 2.119, 9.178], [5.612, 6.641, 6.536], [4.802, 7.796, 9.239], [2.498, 8.348, 10.376], [5.364, 5.053, 6.496], [5.761, 0.255, 15.772], [5.069, 1.137, 10.45], [6.166, 9.104, 7.36], [8.04, 3.655, 6.826], [0.623, 9.54, 11.845], [0.009, 5.081, 9.393], [9.028, 8.448, 9.083], [9.86, 1.13, 7.81], [2.856, 8.756, 15.224], [8.263, 9.793, 9.717], [0.391, 2.556, 9.572], [2.357, 2.89, 5.303], [8.688, 0.07, 12.331], [8.147, 7.286, 11.59], [6.804, 4.389, 6.015], [10.313, 0.115, 12.728], [1.598, 4.3, 7.312], [7.565, 8.669, 15.029], [5.981, 8.136, 6.053], [6.48, 0.745, 11.289], [1.528, 5.65, 5.102], [7.62, 10.102, 11.186], [9.491, 1.085, 6.222], [5.993, 3.537, 8.969], [8.904, 10.156, 5.771], [3.611, 9.394, 7.548], [0.962, 7.053, 5.783], [4.68, 3.127, 13.706], [7.12, 3.792, 13.102], [0.081, 8.516, 9.434], [1.33, 0.186, 9.641], [6.219, 4.105, 10.501], [5.892, 4.055, 14.219], [3.778, 7.303, 10.444], [8.875, 8.168, 7.496], [4.966, 9.235, 8.439], [0.256, 5.11, 7.816], [4.423, 7.5, 11.921], [10.399, 3.843, 10.446], [3.306, 9.262, 5.949], [1.195, 9.245, 10.345], [4.908, 10.255, 9.645], [8.444, 2.309, 6.002], [2.568, 6.508, 23.836], [9.267, 7.31, 18.807], [2.564, 1.258, 23.839], [9.594, 0.068, 20.231], [6.066, 8.948, 23.895], [9.326, 2.551, 19.546], [4.313, 1.298, 21.885], [1.707, 7.638, 14.962], [9.566, 5.136, 22.365], [4.316, 2.551, 23.469], [0.817, 7.8, 23.466], [2.493, 9.561, 18.509], [7.815, 7.801, 23.466], [3.592, 3.459, 16.723], [0.758, 6.386, 19.584], [1.547, 1.808, 15.206], [7.815, 1.3, 21.884], [0.816, 2.55, 23.467], [2.699, 4.011, 18.464], [2.566, 8.948, 23.898], [7.222, 5.996, 11.89], [0.818, 4.022, 22.078], [0.812, 1.299, 21.883], [2.566, 3.699, 23.896], [9.565, 6.505, 23.837], [7.813, 6.55, 21.882], [7.883, 10.121, 18.311], [0.633, 1.713, 19.75], [6.064, 6.507, 23.837], [9.566, 3.696, 23.89], [0.775, 3.131, 18.116], [2.568, 10.386, 22.37], [9.306, 3.431, 17.454], [6.066, 1.258, 23.839], [6.066, 5.137, 22.366], [7.142, 8.627, 11.772], [0.72, 0.351, 18.207], [5.929, 3.848, 17.622], [4.196, 1.385, 19.827], [7.816, 9.273, 22.079], [6.066, 10.387, 22.369], [9.566, 8.945, 23.89], [6.066, 3.698, 23.893], [0.465, 0.464, 16.081], [4.314, 6.548, 21.88], [3.493, 9.696, 14.101], [3.834, 8.17, 18.824], [6.08, 5.202, 20.289], [9.666, 5.284, 20.235], [4.316, 4.021, 22.079], [4.316, 7.799, 23.467], [2.522, 0.092, 20.24], [2.443, 2.616, 19.94], [7.816, 2.551, 23.467], [7.818, 6.109, 19.643], [9.681, 9.222, 18.599], [4.316, 9.271, 22.08], [2.641, 5.482, 20.166], [4.6, 6.525, 19.699], [7.81, 1.159, 19.642], [9.568, 10.386, 22.367], [0.82, 9.273, 22.08], [2.566, 5.136, 22.366], [7.815, 4.023, 22.078], [5.986, 0.401, 20.204], [0.21, 1.632, 12.711], [7.216, 2.342, 18.102], [9.281, 7.334, 12.709], [7.702, 4.878, 18.023], [9.566, 1.254, 23.839], [0.815, 6.547, 21.882], [2.255, 9.766, 16.41], [1.03, 8.347, 19.261], [1.552, 5.668, 17.894], [4.518, 5.458, 18.009], [9.944, 9.181, 16.654], [3.955, 1.767, 11.366], [3.844, 1.504, 15.147], [5.507, 7.942, 13.699], [3.104, 5.656, 15.662], [3.244, 4.036, 11.786], [9.753, 4.596, 15.956], [4.153, 7.917, 15.843], [6.386, 7.495, 19.183], [5.374, 5.587, 14.4], [6.367, 3.454, 15.673], [9.715, 7.605, 14.931], [5.787, 9.178, 17.545], [4.735, 3.088, 19.051], [7.72, 0.442, 14.91], [0.258, 3.524, 13.984], [9.375, 1.733, 16.272]]}, "structure_after_r2SCAN": {"cell_angstrom": [10.5, 10.5, 29.0], "elements": "O O O O Si O O Si O O O Si O O Si O O Si O O O O O O O O O O Si O Si O Si O O Si O Si O O O O Si O Si O O Si O O Si Si Si O O Si O O O O O Si Si O Si Si O Si Si Si O O O O O O O O O O Hf Hf Hf Hf Hf O Hf O O Hf Hf O O O O O O O O Hf O O O Hf Hf O Hf O O Hf Hf O Hf O O Hf O O O O O O Hf O O Hf Hf Hf O O Hf Hf Hf O Hf O O O O O O O O O O O O O O Nd Nd Nd Nd O O O O O Nd Nd O Nd Nd O", "tags": "01000010101100001000110010110110011101110110101010101000111111100011011021212121222121112212122222112212122111122221211112211211211122221111122111111111111111111111", "positions_angstrom": [[1.927, 1.31, 7.498], [8.785, 7.292, 10.04], [3.949, 4.829, 5.726], [0.362, 1.265, 5.377], [1.901, 1.433, 5.865], [4.692, 8.739, 5.242], [8.972, 3.932, 10.944], [2.369, 4.428, 5.856], [2.437, 4.64, 13.686], [0.579, 6.617, 7.3], [3.337, 5.777, 10.079], [7.593, 4.544, 11.496], [9.398, 4.539, 7.078], [5.057, 4.369, 7.927], [8.849, 8.543, 5.922], [2.846, 0.21, 5.35], [10.494, 10.191, 14.044], [0.757, 1.27, 8.614], [10.086, 7.746, 5.201], [2.122, 8.178, 5.721], [4.508, 0.062, 17.68], [1.038, 4.109, 11.581], [7.41, 8.107, 5.289], [7.438, 3.297, 8.303], [5.153, 2.463, 9.634], [5.612, 6.641, 6.536], [4.914, 7.885, 9.353], [2.63, 8.395, 10.418], [5.364, 5.053, 6.496], [6.055, -0.136, 15.017], [5.086, 1.108, 10.555], [6.166, 9.104, 7.36], [8.04, 3.655, 6.826], [0.552, 9.463, 11.63], [0.094, 5.151, 9.387], [9.212, 8.492, 9.036], [9.86, 1.13, 7.81], [3.077, 8.563, 14.814], [8.437, 9.815, 9.699], [0.42, 2.606, 9.487], [2.357, 2.89, 5.303], [8.787, 0.219, 12.278], [8.48, 7.345, 11.626], [6.804, 4.389, 6.015], [10.445, 0.183, 12.481], [1.598, 4.3, 7.312], [7.782, 8.241, 15.192], [5.981, 8.136, 6.053], [6.554, 0.676, 11.215], [1.528, 5.65, 5.102], [7.773, 10.142, 11.147], [9.491, 1.085, 6.222], [6.035, 3.667, 9.019], [8.904, 10.156, 5.771], [3.611, 9.394, 7.548], [0.962, 7.053, 5.783], [4.878, 3.33, 13.305], [7.396, 3.806, 12.925], [0.296, 8.622, 9.148], [1.435, 0.27, 9.665], [6.394, 4.458, 10.402], [6.153, 4.009, 13.976], [3.827, 7.251, 10.43], [8.875, 8.168, 7.496], [4.966, 9.235, 8.439], [0.256, 5.11, 7.816], [4.49, 7.091, 11.906], [10.511, 3.883, 10.388], [3.306, 9.262, 5.949], [1.319, 9.263, 10.22], [4.962, 10.473, 9.416], [8.444, 2.309, 6.002], [2.924, 6.343, 23.366], [9.594, 7.137, 18.216], [2.92, 1.094, 23.369], [9.899, -0.1, 19.75], [6.422, 8.783, 23.425], [9.661, 2.4, 19.128], [4.669, 1.134, 21.415], [1.921, 7.431, 14.773], [9.922, 4.972, 21.894], [4.672, 2.387, 22.999], [1.173, 7.636, 22.996], [2.857, 9.396, 18.051], [8.171, 7.636, 22.996], [3.999, 3.368, 16.34], [1.136, 6.226, 19.098], [2.081, 1.677, 14.732], [8.171, 1.136, 21.414], [1.172, 2.386, 22.997], [3.068, 3.832, 18.05], [2.922, 8.784, 23.428], [7.48, 6.116, 11.934], [1.174, 3.857, 21.608], [1.168, 1.135, 21.413], [2.922, 3.535, 23.426], [9.921, 6.34, 23.367], [8.169, 6.386, 21.412], [8.198, 10.004, 17.733], [0.989, 1.568, 19.3], [6.42, 6.343, 23.366], [9.922, 3.532, 23.42], [1.116, 3.023, 17.743], [2.924, 10.222, 21.9], [9.6, 3.333, 17.11], [6.422, 1.094, 23.369], [6.422, 4.972, 21.896], [7.415, 8.654, 11.815], [1.097, 0.217, 17.789], [6.169, 3.678, 17.136], [4.569, 1.162, 19.351], [8.172, 9.109, 21.609], [6.422, 10.223, 21.899], [9.922, 8.78, 23.42], [6.422, 3.534, 23.423], [0.937, 0.448, 15.674], [4.67, 6.384, 21.41], [3.676, 9.398, 13.596], [4.133, 7.94, 18.305], [6.443, 5.058, 19.843], [10.012, 5.155, 19.741], [4.672, 3.857, 21.609], [4.672, 7.634, 22.996], [2.888, -0.103, 19.787], [2.825, 2.404, 19.492], [8.172, 2.387, 22.997], [8.152, 5.969, 19.146], [10.016, 9.056, 18.122], [4.672, 9.107, 21.61], [2.983, 5.309, 19.723], [4.958, 6.384, 19.263], [8.135, 0.996, 19.141], [9.924, 10.222, 21.897], [1.176, 9.108, 21.61], [2.922, 4.972, 21.896], [8.171, 3.859, 21.608], [6.366, 0.223, 19.766], [0.439, 1.651, 12.335], [7.616, 2.205, 17.61], [9.595, 7.312, 12.738], [7.971, 4.73, 17.574], [9.922, 1.09, 23.369], [1.171, 6.383, 21.412], [2.596, 9.646, 15.98], [1.353, 8.182, 18.788], [1.945, 5.519, 17.422], [4.868, 5.311, 17.618], [10.296, 9.13, 16.215], [4.028, 1.379, 11.711], [4.29, 1.174, 14.144], [5.818, 7.776, 13.54], [3.449, 5.571, 15.391], [3.375, 4.159, 11.631], [10.072, 4.617, 15.644], [4.417, 7.787, 15.447], [6.721, 7.366, 18.75], [5.76, 5.515, 14.41], [6.587, 3.13, 15.266], [9.968, 7.144, 14.952], [6.068, 8.849, 16.989], [5.126, 2.878, 18.632], [8.229, 0.016, 15.045], [0.62, 3.388, 13.802], [9.848, 1.744, 15.849]]}, "notes_on_the_results": {"known_limit": "Where our DFT code holds a lanthanide's 4f shell in the core, it uses pslibrary's PAW files with an added f projector. That projector was set by agreement with VASP, so a repeat in VASP isn't wholly independent. "}, "run_times": ["melt and quench of 2 cells with the learned potential PET-MAD, 64 runs (164 atoms): 2,869 to 5,592 s each on 4 vCPUs (AMD EPYC, Intel Xeon).", "r²SCAN relaxation in our DFT code, 127 runs (164 atoms): 146 to 1,504 s each on 16 vCPUs (AMD EPYC, Intel Xeon).", "HSE06 single point in our DFT code, 4 runs (164 atoms): 504 to 680 s each on 16 vCPUs (AMD EPYC, Intel Xeon)."]}